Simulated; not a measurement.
{"material": "amorphous Ta₀.₉Si₀.₁O₂.₄₅ on monolayer MoTe₂", "family": "amorphous insulators on monolayer channels", "design": {"channel": "MoTe2", "host": "Ta", "guest": "Si", "share": 0.1, "nitrogen": 0}, "what": "one periodic stack of amorphous Ta₀.₉Si₀.₁O₂.₄₅ and monolayer MoTe₂, with two interfaces", "formula": "Mo12Ta36H8O102Si4Te24", "method": "A stack is periodic, with one perfect trigonal prismatic sheet of 12 formula units between the two faces of a film of the insulator. The film was melted and quenched alone by the learned potential PET-MAD, with every mass set to 25 u, and four hydrogens on each face, which extra anions balance (two H₂O in an oxide). Restraints kept it within 21 Å, the anions apart, and each hydrogen on an anion near its face. That potential, with D3's dispersion, laid the sheet on the film and set the stack's height. Then r²SCAN+rVV10 relaxed its atoms for up to about eight steps at Γ, and r²SCAN at one other k-point lined up the sheet and the film's middle by the potentials at their atoms. The insulator's edges are medians over 6 cells of the glass alone, which PET-MAD quenched and r²SCAN relaxed. They are from PBE0 with 1/ε∞ of exact exchange, in one snapshot of PET-MAD's zero-point and 300 K vibrations. The sheet is cut from the 2H crystal, as r²SCAN+rVV10 relaxes that. Its edges are the free sheet's in HSE06, each moved as spin–orbit coupling moves r²SCAN's. The code is our DFT code, but for the crystal, the spin–orbit shifts and the glass's ε∞, which are VASP's.", "check_against_measurements": {"summary": "This method failed its check, against 20 barriers for holes by photoemission on MoS₂ and WS₂ of one or more layers. A change of insulator was 1.31 eV off (root mean square), where 0.5 was allowed and predicting no change gives 1.28. The values were 1.0 eV off, and the worst, one each of TiO₂ and ZnO, 2.5 eV. Three changes of channel on silica were 0.95 eV off, against 0.57. Six conduction edges by internal photoemission were from 0.4 eV too low to 1.4 eV too high. These figures are from before hydrogen was tethered to the anions in the melt. The channel's gap, which the barrier for electrons subtracts, is unchecked, as are the density, the permittivity and the bonds.", "properties": {}}, "caveats": ["The barriers rest on the dipoles of the film's faces, which the potential and the assumed amount of hydrogen set, and the standard errors leave that out. The potential feels no long-range field, and nothing keeps a film unpolarised. So a stack's barriers are for the film's middle, between faces whose own can differ by 2 eV. An insulator that is grown on a sheet may meet it quite differently, and its screening of the sheet's gap isn't included.", "A stack has a gap if r²SCAN gives it over 0.3 eV at its one k-point. The others are averaged in, and the mean is unsound if they are the majority.", "By our own rule, a cell is partly crystallised if its cations' strongest Bragg peak is over half a perfect crystal's. Glassy ones have 0.15 to 0.4 of it, and some lie between.", "The hybrid's gaps of these glasses can miss those of real films by about 2 eV either way. Silica's is 9.9 eV against a measured 8.9 (Afanas'ev and Stesmans, 2000).", "The quick quench leaves defects in some films, such as molecules of water, or silicon with under four anions."], "this_stack": {"electron_barrier_ev": 0.892, "hole_barrier_ev": 3.525, "r2scan_gap_at_one_k_point_ev": 1.516}, "mean_of_all_stacks": {"electron_barrier_ev": 0.47, "hole_barrier_ev": 3.946, "percent_with_a_gap": 93.75}, "partly_crystallised": false, "strongest_bragg_peak_of_the_cations": 0.284, "closest_pair_across_without_hydrogen": {"atoms": "Te–O", "angstrom": 3.11}, "hydrogens_on_no_anion": 0, "oxygens_with_two_or_more_hydrogens": 2, "silicons_with_under_four_anions": 0, "quench_ps": 13.8, "structure_from_learned_potential": {"lattice_angstrom": [[12.271, 0.0, 0.0], [-6.135, 10.627, 0.0], [0.0, 0.0, 27.548]], "sites_fractional": [["Mo", 0.1872, 0.6638, 0.07], ["Te", 0.8558, 0.3312, 0.0043], ["Te", 0.8547, 0.3317, 0.1352], ["Mo", 0.3554, 0.9971, 0.0686], ["Te", 0.0216, 0.6622, 0.0035], ["Te", 0.0208, 0.6664, 0.1345], ["Mo", 0.189, 0.1649, 0.069], ["Te", 0.8535, 0.8305, 0.0027], ["Te", 0.8557, 0.8299, 0.1328], ["Mo", 0.3545, 0.4982, 0.07], ["Te", 0.0229, 0.1644, 0.005], ["Te", 0.0214, 0.1624, 0.1348], ["Mo", 0.5203, 0.8305, 0.0699], ["Te", 0.1871, 0.4968, 0.0048], ["Te", 0.1875, 0.4975, 0.1354], ["Mo", 0.5213, 0.3307, 0.0694], ["Te", 0.1891, 0.9981, 0.0031], ["Te", 0.186, 0.9953, 0.1319], ["Mo", 0.6874, 0.6651, 0.0685], ["Te", 0.3554, 0.3323, 0.0043], ["Te", 0.3544, 0.3305, 0.1346], ["Mo", 0.8558, 0.9969, 0.0686], ["Te", 0.5194, 0.6644, 0.0042], ["Te", 0.5221, 0.6652, 0.135], ["Mo", 0.6889, 0.1661, 0.0694], ["Te", 0.3527, 0.8281, 0.0047], ["Te", 0.3542, 0.8315, 0.1353], ["Mo", 0.8555, 0.4979, 0.0695], ["Te", 0.522, 0.1645, 0.0037], ["Te", 0.5203, 0.1633, 0.1345], ["Mo", 0.0202, 0.8297, 0.0673], ["Te", 0.6886, 0.4977, 0.0041], ["Te", 0.6881, 0.4991, 0.1341], ["Mo", 0.0208, 0.3303, 0.0701], ["Te", 0.6875, 0.9975, 0.0043], ["Te", 0.6906, 0.9986, 0.1331], ["O", 0.0619, 0.3375, 0.5495], ["O", 0.5576, 0.4939, 0.5846], ["O", 0.0191, 0.3329, 0.4552], ["O", 0.3662, 0.7388, 0.4525], ["O", 0.7967, 0.2978, 0.494], ["O", 0.9634, 0.9519, 0.6011], ["O", 0.2522, 0.6525, 0.7106], ["O", 0.0236, 0.1089, 0.3894], ["O", 0.2802, 0.017, 0.2379], ["Ta", 0.5939, 0.8264, 0.5449], ["O", 0.0765, 0.4476, 0.2797], ["Ta", 0.1341, 0.0227, 0.5936], ["O", 0.8124, 0.9673, 0.6643], ["O", 0.6379, 0.5465, 0.6895], ["Ta", 0.2588, 0.9499, 0.3027], ["O", 0.8261, 0.3262, 0.3022], ["O", 0.1708, 0.3641, 0.6353], ["O", 0.0151, 0.8665, 0.2293], ["O", 0.474, 0.1482, 0.7005], ["Ta", 0.4117, 0.1438, 0.4143], ["O", 0.2646, 0.1828, 0.7267], ["O", 0.4128, 0.5635, 0.4207], ["O", 0.7316, 0.9733, 0.5778], ["Ta", 0.7294, 0.9732, 0.2519], ["O", 0.8885, 0.6327, 0.7551], ["Ta", 0.8528, 0.1415, 0.8441], ["Ta", 0.1285, 0.2574, 0.5128], ["O", 0.9766, 0.5527, 0.3344], ["Ta", 0.7049, 0.6164, 0.5519], ["Ta", 0.3359, 0.8418, 0.4125], ["Ta", 0.9477, 0.8957, 0.8189], ["O", 0.5541, 0.8782, 0.233], ["O", 0.0317, 0.167, 0.692], ["Si", 0.6066, 0.4284, 0.3639], ["O", 0.5932, 0.9249, 0.4969], ["Ta", 0.2959, 0.0762, 0.6849], ["O", 0.473, 0.9623, 0.9025], ["Ta", 0.211, 0.2811, 0.6884], ["O", 0.2692, 0.3957, 0.4852], ["O", 0.2368, 0.5405, 0.3523], ["O", 0.6525, 0.727, 0.6166], ["O", 0.9588, 0.7514, 0.8478], ["O", 0.4206, 0.6153, 0.6443], ["O", 0.1294, 0.9682, 0.8155], ["O", 0.2014, 0.7215, 0.3772], ["O", 0.3439, 0.1078, 0.4807], ["O", 0.684, 0.0293, 0.8545], ["Ta", 0.8927, 0.0602, 0.7304], ["O", 0.827, 0.7622, 0.697], ["O", 0.2281, 0.8714, 0.4562], ["Ta", 0.5176, 0.537, 0.6461], ["Ta", 0.6224, 0.1444, 0.7141], ["O", 0.3002, 0.7088, 0.2793], ["O", 0.3839, 0.098, 0.6139], ["O", 0.2783, 0.3467, 0.3438], ["O", 0.7794, 0.1337, 0.7017], ["Si", 0.2175, 0.9176, 0.7921], ["O", 0.5774, 0.182, 0.8337], ["Ta", 0.6329, 0.112, 0.4804], ["Ta", 0.1262, 0.4991, 0.7323], ["O", 0.0493, 0.521, 0.7856], ["Ta", 0.4497, 0.0006, 0.5941], ["Ta", 0.3533, 0.7268, 0.6497], ["O", 0.1689, 0.0375, 0.3169], ["O", 0.5655, 0.0262, 0.7613], ["O", 0.1443, 0.7857, 0.2967], ["O", 0.5185, 0.2746, 0.3702], ["O", 0.4854, 0.0213, 0.4385], ["Ta", 0.9311, 0.1777, 0.4239], ["O", 0.9633, 0.968, 0.7556], ["O", 0.8538, 0.4907, 0.8429], ["O", 0.8419, 0.6975, 0.5934], ["O", 0.2787, 0.1695, 0.3982], ["O", 0.1495, 0.766, 0.7956], ["O", 0.1513, 0.946, 0.5366], ["Ta", 0.7117, 0.3437, 0.8148], ["O", 0.6624, 0.4711, 0.7864], ["Si", 0.8352, 0.4334, 0.3386], ["O", 0.728, 0.9344, 0.7599], ["O", 0.6897, 0.7437, 0.5209], ["O", 0.728, 0.5144, 0.5098], ["Ta", 0.821, 0.8174, 0.6376], ["O", 0.7106, 0.2979, 0.7473], ["Ta", 0.9883, 0.4394, 0.5036], ["Ta", 0.718, 0.6227, 0.7523], ["O", 0.181, 0.1769, 0.5536], ["O", 0.2481, 0.9574, 0.7355], ["O", 0.0652, 0.2035, 0.2984], ["O", 0.9732, 0.474, 0.569], ["O", 0.4726, 0.6608, 0.3115], ["Ta", 0.9574, 0.2805, 0.2946], ["O", 0.9502, 0.2233, 0.9], ["O", 0.9989, 0.1233, 0.4792], ["O", 0.6274, 0.3771, 0.8809], ["O", 0.4452, 0.6522, 0.5281], ["Ta", 0.1527, 0.613, 0.319], ["O", 0.7623, 0.1017, 0.4418], ["O", 0.1953, 0.3933, 0.7376], ["O", 0.4284, 0.9652, 0.2838], ["Ta", 0.3867, 0.5213, 0.3552], ["O", 0.8465, 0.1529, 0.2494], ["Ta", 0.0648, 0.4253, 0.6149], ["O", 0.6678, 0.9237, 0.3137], ["O", 0.4786, 0.8318, 0.5921], ["O", 0.3885, 0.3916, 0.6714], ["O", 0.8101, 0.8937, 0.2346], ["O", 0.4793, 0.8282, 0.8125], ["O", 0.723, 0.4644, 0.327], ["Si", 0.2666, 0.9651, 0.5019], ["Ta", 0.7499, 0.4138, 0.4555], ["O", 0.8965, 0.24, 0.6152], ["O", 0.3493, 0.9717, 0.8213], ["O", 0.5917, 0.1033, 0.5462], ["O", 0.1609, 0.9395, 0.6458], ["O", 0.1681, 0.5508, 0.4961], ["O", 0.5743, 0.6643, 0.7546], ["O", 0.9354, 0.1732, 0.7827], ["O", 0.3505, 0.9313, 0.5384], ["O", 0.4935, 0.815, 0.6987], ["O", 0.2214, 0.1621, 0.6408], ["O", 0.2012, 0.5978, 0.6167], ["O", 0.0116, 0.437, 0.6809], ["Ta", 0.7703, 0.0861, 0.6306], ["Ta", 0.4756, 0.8147, 0.2982], ["O", 0.3378, 0.9983, 0.3691], ["Ta", 0.9783, 0.6359, 0.8084], ["O", 0.5254, 0.4905, 0.3471], ["Ta", 0.5623, 0.8104, 0.7579], ["Ta", 0.5102, 0.9973, 0.835], ["O", 0.9303, 0.5309, 0.4702], ["O", 0.9318, 0.2475, 0.3624], ["O", 0.3482, 0.8795, 0.6445], ["O", 0.6119, 0.0859, 0.6412], ["O", 0.8079, 0.384, 0.3953], ["O", 0.8187, 0.272, 0.8302], ["Ta", 0.1593, 0.1711, 0.347], ["O", 0.9087, 0.0025, 0.8532], ["O", 0.6626, 0.4786, 0.4182], ["O", 0.4511, 0.854, 0.3615], ["O", 0.5909, 0.2439, 0.4576], ["O", 0.7877, 0.7579, 0.7984], ["Ta", 0.3309, 0.5794, 0.4788], ["H", 0.1965, 0.9985, 0.2276], ["H", 0.942, 0.8769, 0.2357], ["H", 0.4429, 0.985, 0.2497], ["H", 0.011, 0.8062, 0.2528], ["H", 0.5799, 0.3029, 0.9007], ["H", 0.6837, 0.4463, 0.9017], ["H", 0.9954, 0.1878, 0.916], ["H", 0.5401, 0.9635, 0.9212]]}, "structure_after_r2scan": {"lattice_angstrom": [[12.271, 0.0, 0.0], [-6.135, 10.627, 0.0], [0.0, 0.0, 27.548]], "sites_fractional": [["Mo", 0.1952, 0.6593, 0.0705], ["Te", 0.8628, 0.3135, 0.0028], ["Te", 0.8644, 0.3156, 0.1385], ["Mo", 0.3775, 0.9797, 0.0693], ["Te", 0.0302, 0.6443, 0.0014], ["Te", 0.0291, 0.6488, 0.1378], ["Mo", 0.1978, 0.16, 0.0693], ["Te", 0.8619, 0.8131, 0.0006], ["Te", 0.8638, 0.8108, 0.1361], ["Mo", 0.3769, 0.4802, 0.0706], ["Te", 0.031, 0.1464, 0.0032], ["Te", 0.0312, 0.145, 0.1378], ["Mo", 0.5154, 0.7992, 0.0714], ["Te", 0.1959, 0.4791, 0.0105], ["Te", 0.1959, 0.4796, 0.1311], ["Mo", 0.5164, 0.2997, 0.0705], ["Te", 0.1978, 0.9798, 0.008], ["Te", 0.1947, 0.9772, 0.1272], ["Mo", 0.6957, 0.6612, 0.0691], ["Te", 0.3649, 0.3149, 0.0026], ["Te", 0.3625, 0.3122, 0.138], ["Mo", 0.8778, 0.9789, 0.0696], ["Te", 0.5275, 0.6473, 0.0026], ["Te", 0.5309, 0.6467, 0.1386], ["Mo", 0.6973, 0.162, 0.0709], ["Te", 0.3617, 0.81, 0.0032], ["Te", 0.3609, 0.8135, 0.1383], ["Mo", 0.8777, 0.4805, 0.0702], ["Te", 0.5317, 0.1488, 0.0027], ["Te", 0.5283, 0.1454, 0.1383], ["Mo", 0.0151, 0.7981, 0.0678], ["Te", 0.697, 0.4802, 0.0104], ["Te", 0.6968, 0.4816, 0.1302], ["Mo", 0.0156, 0.299, 0.0705], ["Te", 0.6953, 0.9801, 0.0107], ["Te", 0.7002, 0.9817, 0.1297], ["O", 0.059, 0.3415, 0.5489], ["O", 0.5562, 0.4991, 0.5839], ["O", 0.0182, 0.3352, 0.4541], ["O", 0.3629, 0.7434, 0.453], ["O", 0.7978, 0.3024, 0.4938], ["O", 0.9626, 0.9588, 0.601], ["O", 0.2474, 0.657, 0.7097], ["O", 0.0181, 0.1081, 0.3893], ["O", 0.2904, 0.0304, 0.2378], ["Ta", 0.5921, 0.8283, 0.5452], ["O", 0.0727, 0.449, 0.2804], ["Ta", 0.1338, 0.0291, 0.5932], ["O", 0.8089, 0.9745, 0.6642], ["O", 0.6341, 0.5537, 0.6897], ["Ta", 0.259, 0.9562, 0.301], ["O", 0.8224, 0.3276, 0.3026], ["O", 0.1681, 0.3666, 0.6335], ["O", 0.0235, 0.8792, 0.2342], ["O", 0.4731, 0.1555, 0.6986], ["Ta", 0.4065, 0.1444, 0.4141], ["O", 0.2609, 0.1882, 0.7263], ["O", 0.4136, 0.5698, 0.4208], ["O", 0.731, 0.9769, 0.5775], ["Ta", 0.7253, 0.973, 0.2473], ["O", 0.8851, 0.6393, 0.7544], ["Ta", 0.8529, 0.1487, 0.8449], ["Ta", 0.1252, 0.2618, 0.5115], ["O", 0.9721, 0.558, 0.3323], ["Ta", 0.7041, 0.6215, 0.5512], ["Ta", 0.3339, 0.8446, 0.411], ["Ta", 0.9456, 0.9029, 0.8183], ["O", 0.5463, 0.8705, 0.2315], ["O", 0.03, 0.1714, 0.6914], ["Si", 0.6019, 0.4302, 0.364], ["O", 0.5897, 0.9263, 0.4975], ["Ta", 0.295, 0.0827, 0.6847], ["O", 0.4743, 0.9668, 0.9029], ["Ta", 0.2089, 0.2875, 0.6876], ["O", 0.2667, 0.4, 0.4846], ["O", 0.2333, 0.5435, 0.3533], ["O", 0.6496, 0.7341, 0.615], ["O", 0.9546, 0.7569, 0.8465], ["O", 0.4185, 0.6194, 0.6445], ["O", 0.1271, 0.9739, 0.8147], ["O", 0.1967, 0.7226, 0.3776], ["O", 0.3487, 0.1149, 0.482], ["O", 0.6836, 0.0363, 0.8528], ["Ta", 0.8898, 0.0673, 0.7301], ["O", 0.8232, 0.7698, 0.6962], ["O", 0.2288, 0.8809, 0.4548], ["Ta", 0.5143, 0.5405, 0.6451], ["Ta", 0.6214, 0.1515, 0.7143], ["O", 0.2954, 0.7064, 0.2788], ["O", 0.3801, 0.1002, 0.6117], ["O", 0.2737, 0.3481, 0.3471], ["O", 0.7773, 0.1413, 0.7011], ["Si", 0.2162, 0.9236, 0.7922], ["O", 0.574, 0.1857, 0.8339], ["Ta", 0.6308, 0.1154, 0.4799], ["Ta", 0.1226, 0.5032, 0.7315], ["O", 0.0451, 0.5263, 0.784], ["Ta", 0.4477, 0.0035, 0.5933], ["Ta", 0.3507, 0.7317, 0.6494], ["O", 0.1698, 0.0437, 0.3168], ["O", 0.5631, 0.0323, 0.7608], ["O", 0.1472, 0.791, 0.296], ["O", 0.5133, 0.2766, 0.3709], ["O", 0.4841, 0.0246, 0.4386], ["Ta", 0.9275, 0.1788, 0.4234], ["O", 0.9611, 0.9752, 0.7551], ["O", 0.8521, 0.4981, 0.8424], ["O", 0.8394, 0.7039, 0.5936], ["O", 0.2722, 0.1669, 0.3997], ["O", 0.147, 0.7717, 0.7946], ["O", 0.1532, 0.9526, 0.5366], ["Ta", 0.7093, 0.3489, 0.8165], ["O", 0.6594, 0.4794, 0.7876], ["Si", 0.8326, 0.4371, 0.338], ["O", 0.7248, 0.9394, 0.7581], ["O", 0.6887, 0.7483, 0.5199], ["O", 0.729, 0.5195, 0.5096], ["Ta", 0.8181, 0.8248, 0.6366], ["O", 0.7065, 0.3039, 0.7485], ["Ta", 0.9869, 0.4433, 0.5025], ["Ta", 0.7136, 0.6282, 0.7527], ["O", 0.1771, 0.1825, 0.5534], ["O", 0.2502, 0.9657, 0.7359], ["O", 0.0628, 0.2069, 0.2987], ["O", 0.9722, 0.4792, 0.5682], ["O", 0.4678, 0.6608, 0.311], ["Ta", 0.9522, 0.2814, 0.2938], ["O", 0.949, 0.2296, 0.9005], ["O", 0.9942, 0.1254, 0.4793], ["O", 0.6321, 0.376, 0.8847], ["O", 0.4429, 0.656, 0.5286], ["Ta", 0.1505, 0.6163, 0.3185], ["O", 0.7581, 0.1025, 0.4418], ["O", 0.1947, 0.3991, 0.7363], ["O", 0.426, 0.9632, 0.2833], ["Ta", 0.3828, 0.5242, 0.3555], ["O", 0.8432, 0.1533, 0.2486], ["Ta", 0.0618, 0.4297, 0.6139], ["O", 0.6621, 0.9279, 0.3103], ["O", 0.477, 0.8355, 0.5927], ["O", 0.3873, 0.3936, 0.6699], ["O", 0.8082, 0.8936, 0.2353], ["O", 0.4775, 0.8341, 0.8126], ["O", 0.717, 0.4636, 0.3267], ["Si", 0.2678, 0.9708, 0.5015], ["Ta", 0.7488, 0.4185, 0.455], ["O", 0.8941, 0.2461, 0.615], ["O", 0.3464, 0.976, 0.8223], ["O", 0.592, 0.1076, 0.5464], ["O", 0.1587, 0.946, 0.6461], ["O", 0.1657, 0.5536, 0.495], ["O", 0.5696, 0.6689, 0.7563], ["O", 0.9312, 0.1803, 0.7823], ["O", 0.3498, 0.9326, 0.5376], ["O", 0.4888, 0.8179, 0.6989], ["O", 0.2219, 0.1684, 0.6401], ["O", 0.2004, 0.6016, 0.6161], ["O", 0.0097, 0.4438, 0.6795], ["Ta", 0.7666, 0.0916, 0.6296], ["Ta", 0.4746, 0.8164, 0.2969], ["O", 0.3369, 0.0011, 0.368], ["Ta", 0.9755, 0.6419, 0.8075], ["O", 0.5215, 0.4927, 0.347], ["Ta", 0.5591, 0.8157, 0.7581], ["Ta", 0.5082, 0.0024, 0.8358], ["O", 0.9299, 0.5357, 0.4695], ["O", 0.9278, 0.2483, 0.3621], ["O", 0.3446, 0.8838, 0.644], ["O", 0.6072, 0.0872, 0.6414], ["O", 0.8077, 0.39, 0.3951], ["O", 0.8155, 0.2783, 0.8311], ["Ta", 0.1541, 0.1725, 0.3469], ["O", 0.9071, 0.0097, 0.8526], ["O", 0.6602, 0.4814, 0.4181], ["O", 0.4484, 0.8552, 0.3614], ["O", 0.5927, 0.2485, 0.4574], ["O", 0.7852, 0.7662, 0.7977], ["Ta", 0.3303, 0.5847, 0.4783], ["H", 0.2096, 0.0118, 0.2241], ["H", 0.9475, 0.8852, 0.2391], ["H", 0.4422, 0.9863, 0.2494], ["H", 0.0114, 0.8079, 0.2533], ["H", 0.5721, 0.2991, 0.9009], ["H", 0.6802, 0.4399, 0.909], ["H", 0.9919, 0.1961, 0.9197], ["H", 0.5369, 0.9627, 0.9228]]}, "definitions": "The barrier for holes is the channel's valence edge less the insulator's, and that for electrons is the insulator's conduction edge less the channel's. By our own rule, the glass's valence edge passes over one filled level for every 20 anions, which in oxides usually puts it 0.2 to 0.7 eV under the highest, and with nitrogen can put it further. Its conduction edge passes over up to as many empty levels that are spread over fewer than ten atoms.", "run_times": ["r²SCAN and HSE06 on the channel in our DFT code, 2 runs (3 to 12 atoms): 17 to 235 s each on 16 vCPUs (AMD EPYC, Intel Xeon).", "melt, quench and vibrations of the glass with PET-MAD, 6 runs (100 atoms): 1,555 to 1,980 s each on 4 vCPUs (AMD EPYC).", "r²SCAN relaxation of the glass in our DFT code, 6 runs (100 atoms): 198 to 371 s each on 16 vCPUs (AMD EPYC, Intel Xeon).", "levels of the glass in our DFT code, once with HSE06 and twice with dielectric-dependent PBE0, 6 runs (100 atoms): 230 to 503 s each on 16 vCPUs (AMD EPYC, Intel Xeon).", "melt and quench of the film with PET-MAD, 16 runs (150 atoms): 1,159 to 2,894 s each on 4 vCPUs (AMD EPYC, Intel Xeon).", "relaxation of the sheet on the film with PET-MAD and D3, 16 runs (186 atoms): 396 to 979 s each on 4 vCPUs (AMD EPYC, Intel Xeon).", "r²SCAN+rVV10 relaxation of the stack in our DFT code, 16 runs (186 atoms): 117 to 529 s each on 16 vCPUs (AMD EPYC, Intel Xeon)."]}